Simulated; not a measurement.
{"formula": "NaCdPO4", "space_group": "Pnma", "property": "band gap", "method": {"name": "HSE06, without phonons or spin–orbit coupling, but for the values that name the coupling", "program": "dft", "known_error": "In our tests on crystals other than halides to which it gave 4 to 6 eV, HSE06 missed 14 measured band gaps by 0.4 eV on average, nearly always too narrow, and 28 edges of absorption by as much, either way."}, "structure": {"cell": {"a": 10.86, "b": 6.512, "c": 5.042}, "sites": [["Na", "4a", 0, 0, 0], ["Cd", "4c", 0.2149, 0.25, 0.4825], ["P", "4c", 0.3975, 0.25, 0.9302], ["O", "4c", 0.0306, 0.25, 0.677], ["O", "4c", 0.3946, 0.25, 0.234], ["O", "8d", 0.1698, 0.5615, 0.3065]], "relaxed_in": "r²SCAN", "starting_structure": "a calculated one from the Materials Project"}, "values": {"band_gap_eV": 4.9, "gap_type": "direct", "valence_top_at": "Γ", "conduction_bottom_at": "Γ", "least_direct_gap_eV": 4.9, "band_gap_with_spin_orbit_eV": 4.89}, "ground_state": {"method": "r²SCAN", "program": "dft", "energy_above_hull_meV_per_atom": 0, "band_gap_eV": 3.75, "magnetic_order": "none"}, "notes_on_the_results": {"notes": ["The gap with spin–orbit coupling is HSE06's, less the 0.01 eV that the coupling takes from the gap in r²SCAN on this structure."]}, "run_times": {"this_property": ["HSE06 single point with band energies (28 atoms, 18 k-points, bands at 6 k-points): 25 s on 16 vCPUs (AMD EPYC).", "r²SCAN+SOC single point with band energies (28 atoms, 36 k-points, with a search for the band edges over many further k-points): 22 s on 16 vCPUs (AMD EPYC).", "Together these used 13 vCPU-minutes.", "Of these, the runs added for a study of the band edges with spin–orbit coupling (methods run: r²SCAN+SOC) used 5.9 vCPU-minutes.", "A calculation may also rest on runs that weren't added for it."]}}